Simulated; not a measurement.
{"fragment": "SiHCl2", "formula": "SiHCl2", "covered_by": "Br*, 10 in the cell, or 7.4 a nm²", "face": "Mo₃Si(110)", "about": "Part of a network of reactions for the thermal atomic layer deposition of Mo3Si on itself. The slab was cut from the crystal at rev-vdW-DF2's lattice (a = 4.891 Å), and is 6.7 Å thick, with its lowest 44% of atoms held and Si outermost. In rev-vdW-DF2 it had the lowest surface energy of 15 endings of 5 low-index faces that aren't polar, each in its smallest cell, at chemical potentials midway between those of the film's equilibria with its two neighbouring solids. In rev-vdW-DF2's tests of this slab with Cl, CO and an adatom, a finer k-mesh than the energies' moved an energy of adsorption by up to 0.008 eV (0.5%), a wider cell (where the site was the same) by 0.005 eV (0.3%), and more held layers by 0.05 eV (3.1%), where the percentages are of those energies' mean size.", "method": "Plane-wave PAW DFT in our DFT code. rev-vdW-DF2 made the structures and vibrations, from starts that learned potentials proposed, and r²SCAN+rVV10, optB88-vdW and RPBE are single points on those structures. optB88-vdW is close kin to rev-vdW-DF2, so their agreement shows little. RPBE has no dispersion, so it binds large fragments too weakly, to the slab and to each other. A star marks what is adsorbed. Energies are electronic, with no zero-point energy unless they say so. PET-MAD ran with D3 dispersion. The slab is Mo48Si24, with its lowest 32 atoms held, in a cell of 1.35 nm² by 25 Å, with a dipole correction. Its k-mesh is 2×2 shifted for structures and 3×3 shifted for energies, which are extrapolated from a Gaussian smearing of 0.2 eV. Each energy had a search for lower electronic states. rev-vdW-DF2's also tested for a magnet, and the other methods have spin only where it found one. In a bond or a structure the slab's atoms are marked (s) and the layer's (l), and z is from the slab's highest atom under the layer alone. Atoms count as bonded within 1.22 times the sum of their covalent radii plus 0.1 Å, and hollows of different stacking aren't told apart. Wavenumbers are with the slab held still, so by the reduced mass the stretch of a bond to one of its atoms is too low, by up to about half where that atom is much the lighter. The layer is held still too, so the stretch of a heavy atom's bond to one of its light atoms can be several times too low. The layer's copies are spectators, and whatever the equation names is added to them. Every structure has that same count, which stay whole on the slab but are arranged anew, and its energy is taken against the layer alone, as its own search arranged it, which needn't be the lowest way. What is added can squeeze the spectators into the rest of a small cell, which can cost more than on a wide face at this coverage. Only a metal atom that is added, bare or in a complex, may bond to spectators, and not if one of its ligands is their like. Any other bond to one counts as another species, and so as another step. Whether such a layer would form, or last at a process's temperature, isn't tested here.", "the_layer_alone_in_rev-vdW-DF2": {"copies_by_their_bonds": {"Br to 1 Mo and 1 Si": 6, "Br to 1 Mo": 2, "Br to 1 Si": 2}}, "known_errors": ["Against 9 binding energies of H, O and small molecules on Ru, Rh and Ir, derived from measurements, the mean absolute error was 0.33 eV (29% of the mean size) in rev-vdW-DF2, 0.49 (43%) in r²SCAN+rVV10, 0.33 (29%) in optB88-vdW and 0.29 (25%) in RPBE. In rev-vdW-DF2, all of them were too strong. RPBE's error is mostly that of NH₃ and two alkanes, which it binds too weakly or not at all. In rev-vdW-DF2, 7 differences between them of over 0.2 eV (0.61 on average) were 25% off, and 100% had the right sign. So rev-vdW-DF2 missed our pass mark (0.2 eV and 25%, with differences under 50% off and 85% right in sign). Trends between faces are barely tested. No measured case had a halogen, a precursor or a large ligand, or was on Mo or a compound.", "That check is of clean faces. Among spectators only two values were checked, water's binding among O on Ru and CO's barrier to burning among O on Rh (with 0.44 of a layer, against the measured 0.5), and the mean absolute error was 0.18 eV (20% of the mean size) in rev-vdW-DF2, 0.33 (37%) in r²SCAN+rVV10, 0.18 (21%) in optB88-vdW and 0.27 (30%) in RPBE. These are too few for a pass.", "A lower arrangement may exist. A fragment that is no step's reactant has seldom had such a start.", "Of 161 random states and tops on covered faces, a search twice as long from another seed found one lower by over 0.1 eV for 29 (18%), by 1.12 eV at most, and only a higher one for 25. It found one for 1 of the 2 that had none.", "In 14 random cases with no spin in the narrower cells, VASP's r²SCAN+rVV10 gave the saddles' heights over their two ends within 0.008 eV of this program's on average (1.0% of their mean size), and 0.04 eV at worst."], "search": "The learned potential PET-MAD relaxed 64 starts, and then 32 changes to the lowest. Some were set aside, as it bonded to a spectator (15 starts); a spectator rose out of contact with the slab (12 starts). Another learned potential relaxed the lowest again. DFT relaxed 5 of the proposed structures.", "reaction": "2 HCl(g) + SiH4(g) → SiHCl2* + 2.5 H2(g)", "its_energy_eV": {"covered": {"rev-vdW-DF2": -0.85, "r²SCAN+rVV10": -0.86, "optB88-vdW": -0.88, "RPBE": 0.7, "range": "1.58 eV, 192% of their mean size (0.03 eV without RPBE)", "signs": "differ, but only by RPBE's"}, "clean": {"rev-vdW-DF2": -2.85, "r²SCAN+rVV10": -2.9, "optB88-vdW": -2.84, "RPBE": -2.02}}, "rise_from_the_clean_face_eV": {"rev-vdW-DF2": 2.01, "r²SCAN+rVV10": 2.04, "optB88-vdW": 1.96, "RPBE": 2.72, "range": "0.76 eV, 35% of their mean size (0.08 eV without RPBE)", "signs": "agree"}, "in_rev-vdW-DF2": {"bonded": "Si to 1 Mo", "bonded_on_the_clean_face": "Si to 2 Mo and 2 Si; H to 1 Mo", "bonds_to_the_slab_Å": {"Si2–Mo(s)": [2.65]}, "own_bonds_Å": {"Cl1–Si2": 2.1, "Si2–H3": 1.48, "Si2–Cl4": 2.12}, "bader_charge_e": -0.28, "bader_charges_e": {"Cl1": -0.73, "Si2": 1.82, "H3": -0.63, "Cl4": -0.73}, "work_function_eV": {"the_layer_alone": 5.41, "with_it": 5.73}, "wavenumbers_cm-1": "74 96 111 119 131 191 221 441 481 792 868 2173", "to_the_nearest_spectators_Å": ["Si2–Br(l) 3.28", "Cl4–Br(l) 3.38", "Si2–Br(l) 3.43"], "structure_Å": "Cl1 0.00 0.00 2.87; Si2 -1.01 -1.62 1.98; H3 -2.38 -1.28 2.42; Cl4 -0.70 -3.28 3.25; Mo(s) -0.63 -1.76 -0.64; Br(l) -3.72 -3.41 1.54; Br(l) 0.94 -5.80 1.69; Br(l) 2.34 -2.33 2.20"}, "doubts": ["Some of these results are doubtful; see the notes after them."], "notes_on_the_results": {"doubts": ["In rev-vdW-DF2 1 of 5 starts of SiHCl2* didn't stay as they were. The lowest of those bonded to a spectator, or changed or pushed off one, 0.77 eV below the given state, which may be short-lived."]}, "run_times": ["a search for a fragment's layers with the learned potential PET-MAD (92 atoms): 2,892 s on 16 vCPUs (AMD EPYC).", "anneals by molecular dynamics, and relaxations with a learned potential, and not DFT (82 atoms): 86 s on one shared H100.", "relaxations with a learned potential, and not DFT, 2 runs (82 to 86 atoms): 1 to 2 s each on one shared H100.", "rev-vdW-DF2 relaxation of a slab in our DFT code, 10 runs (82 to 86 atoms): 75 to 840 s each on 16 vCPUs (AMD EPYC, Intel Xeon).", "rev-vdW-DF2 single point on a slab in our DFT code, with a search for lower electronic states, 5 runs (82 to 86 atoms): 21 to 367 s each on 16 vCPUs (AMD EPYC).", "a search for a fragment's poses with the learned potential PET-MAD (76 atoms): 436 s on 16 vCPUs (AMD EPYC).", "a search for a fragment's poses among spectators with the learned potential PET-MAD (86 atoms): 258 s on 16 vCPUs (AMD EPYC).", "r²SCAN+rVV10 single point on a slab in our DFT code, with a search for lower electronic states, 2 runs (82 to 86 atoms): 125 to 210 s each on 16 vCPUs (AMD EPYC).", "optB88-vdW single point on a slab in our DFT code, with a search for lower electronic states, 2 runs (82 to 86 atoms): 44 to 137 s each on 16 vCPUs (AMD EPYC, Intel Xeon).", "RPBE single point on a slab in our DFT code, with a search for lower electronic states, 2 runs (82 to 86 atoms): 50 to 86 s each on 16 vCPUs (AMD EPYC, Intel Xeon).", "rev-vdW-DF2 force constants of an adsorbate by finite differences in our DFT code (86 atoms): 482 s on 16 vCPUs (Intel Xeon)."]}